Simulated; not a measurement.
{"formula": "Rb3NaTe2", "space_group": "Ibam", "property": "relaxed structure and formation energy", "method": {"name": "r²SCAN+rVV10", "program": "dft"}, "notes": ["A learned potential took the relaxation's first steps, and DFT finished it. No distortion of lower symmetry was looked for, except any that an order of spins or orbitals brings, so the crystal may be unstable against one.", "The values with spin–orbit coupling rest on a further run, with no atom moved. All the others leave it out.", "The hull is built from a list of measured and predicted phases of these elements, in the same method. Most of those were relaxed by a learned potential and then loosely by DFT, which in a few left the potential's cell as it was.", "A label such as Rb1 counts that element's sites, in the structure's order.", "The formation energy is relative to bcc Rb, bcc Na and trigonal Te.", "Our list of phases has no other structure of this formula, so none was compared.", "The gap in r²SCAN+rVV10 is typically 20 to 30% too narrow, by our tests.", "With spin–orbit coupling a gap in r²SCAN+rVV10 is usually too narrow, so it needn't be nearer the real one than the gap without."], "values": {"formation_energy_eV_per_atom": -1.161, "energy_above_hull_meV_per_atom": 42, "cohesive_energy_eV_per_atom": 2.6, "band_gap_eV": 2.31, "gap_is_direct": true, "least_direct_gap_eV": 2.31, "density_g_per_cm3": 3.51, "volume_Å3_per_atom": 42.19, "magnetic_order": "none", "formation_energy_with_spin_orbit_eV_per_atom": -1.156, "band_gap_with_spin_orbit_eV": 2.14, "least_direct_gap_with_spin_orbit_eV": 2.14, "dimensions_of_bonding": 3, "is_polar": false, "nearest_neighbours_Å": {"Na–Te": 3.19, "Rb–Te": 3.52}, "neighbours": {"Rb1": "4 Te at 3.52 Å [RbTe₄ tetrahedron, angles 100 to 117°]", "Rb2": "4 Te (1 at 3.61, 1 at 3.67 and 2 at 3.85 Å) [RbTe₄, with angles of 84, 107, 115 and 147°; 1 more Te at 4.60 Å]", "Na": "4 Te at 3.19 Å [NaTe₄ tetrahedron, angles 104 to 115°]", "Te": "2 Na at 3.19 Å (71° apart) and 6 Rb at 3.52 to 3.85 Å"}, "shortest_distances_of_other_pairs_Å": {"Rb–Rb": 3.69, "Na–Na": 3.69, "Rb–Na": 3.98}, "lowest_mixture_of_other_formulas": [{"formula": "Rb2Te", "space_group": "Pnma", "share_of_atoms": 0.5, "formation_energy_eV_per_atom": -1.198, "structure_is_from": "the Materials Project"}, {"formula": "RbNaTe", "space_group": "Pnma", "share_of_atoms": 0.5, "formation_energy_eV_per_atom": -1.207, "structure_is_by_analogy": true}], "energy_above_that_mixture_meV_per_atom": 42}, "structure": {"cell": {"a": 7.969, "b": 17.207, "c": 7.384}, "sites": [["Rb", "4a", 0, 0, 0.25], ["Rb", "8j", 0.2246, 0.322, 0], ["Na", "4b", 0.5, 0, 0.25], ["Te", "8j", 0.2152, 0.6141, 0]], "relaxed_in": "r²SCAN+rVV10", "before_relaxation": {"source": "a calculated one from the Alexandria database", "space_group": "Ibam", "cell": {"a": 8.624, "b": 17.006, "c": 7.456}, "sites": [["Rb", "4a", 0, 0, 0.25], ["Rb", "8j", 0.1862, 0.3188, 0], ["Na", "4b", 0.5, 0, 0.25], ["Te", "8j", 0.2136, 0.6103, 0]]}}, "notes_on_the_results": {"notes": ["Through its 4 Te, Na shares edges with 2 Na. That count leaves out Rb.", "No moments survive from a start with parallel spins.", "The band gap is direct, at Γ."], "on_the_method": {"known_error": "On compounds with a large volume per atom in our tests, it missed measured formation enthalpies by 0.06 eV per atom and volumes by 1.7% on average. Its competing phases and elements may have used any of our builds. Put on one zero, their energies agreed within 0.13 meV per atom in nine of ten, but about one magnetic run in fifty ended in another state."}}, "run_times": {"relaxation_and_ground_state": ["The learned potential PET-MAD, first guess at the structure, which DFT may not use (12 atoms): 10 s on 4 vCPUs (AMD EPYC).", "r²SCAN+rVV10 single point, 2 runs (12 atoms, 16 k-points): 11 s and 31 s (spin-polarised) on 4 vCPUs (Intel Xeon).", "r²SCAN+rVV10 relaxation (12 atoms, 16 k-points, 8 steps): 39 s on 4 vCPUs (Intel Xeon).", "r²SCAN+rVV10 relaxation (12 atoms, 75 k-points, 2 steps): 16 s on 16 vCPUs (Intel Xeon).", "r²SCAN+rVV10 single point with band energies (12 atoms, 3×3×3 k-mesh, bands at 45 k-points): 32 s on 16 vCPUs (Intel Xeon).", "r²SCAN+rVV10 single point with band energies (12 atoms, 3×3×3 k-mesh, bands at 4 k-points): 15 s on 4 vCPUs (Intel Xeon).", "r²SCAN+rVV10+SOC single point with band energies, 2 runs (12 atoms, 16 k-points): 18 s (bands at 9 k-points) and 20 s (with a search for the band edges over many further k-points) on 16 vCPUs (Intel Xeon).", "Together these used 30 vCPU-minutes."]}}